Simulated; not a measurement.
{"formula": "KNiInF6", "space_group": "P-31c", "property": "band gap", "method": {"name": "HSE06, without phonons or spin–orbit coupling", "program": "dft", "known_error": "In our tests on 44 magnetic insulators of 3d metals, HSE06 missed the measured gap, mostly an edge of absorption, by 0.7 eV on average, and was usually too wide."}, "notes": ["The least direct gap is taken within one spin.", "Excitations within a partly filled d shell can absorb light far below this gap.", "HSE06 with spin–orbit coupling isn't set up here for magnets.", "Spin–orbit coupling, which is left out, may change this gap.", "The remaining notes are on the crystal's structure and ground state.", "r²SCAN+U can choose the wrong magnetic order, or give one to a crystal that really has none."], "caution": "The crystal's structure or ground state is in some doubt; see the notes after the results.", "values": {"band_gap_eV": 5.69, "gap_type": "between opposite spins", "valence_top_at": "M", "conduction_bottom_at": "Γ", "least_direct_gap_eV": 5.77, "least_direct_gap_at": "Γ", "band_gap_with_spin_orbit_eV": null, "sizes_of_the_largest_moments_within_atomic_spheres_μB": {"Ni": 1.76}}, "structure": {"cell": {"a": 5.459, "c": 11.331}, "sites": [["K", "2b", 0, 0, 0], ["In", "2c", "1/3", "2/3", 0.25], ["Ni", "2d", "2/3", "1/3", 0.25], ["F", "12i", 0.0097, 0.3766, 0.6519]], "relaxed_in": "r²SCAN+U (U = 2.4 eV on Ni)", "starting_structure": "a guess, made by putting other elements into a known structure and scaling its cell"}, "ground_state": {"method": "r²SCAN+U", "program": "dft", "energy_above_hull_meV_per_atom": 28, "band_gap_eV": 4.78, "magnetic_order": "ferromagnetic", "kind_of_order_is_decided_in_this_method": false}, "notes_on_the_results": {"notes": ["The valence top is in the minority spin, and the conduction bottom in the other.", "The remaining notes are on the crystal's structure and ground state.", "The magnetic order is undecided, since the lowest states are too close to rank with confidence."]}, "run_times": {"this_property": ["HSE06 single point (18 atoms, 32 k-points, spin-polarised): 39 s on 16 vCPUs (Intel Xeon)."]}}